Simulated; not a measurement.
{"formula": "Ag2CuIn", "space_group": "I-4m2", "property": "relaxed structure and formation energy", "method": {"name": "r²SCAN", "program": "dft", "known_error": "On alloys and other crystals with few anions or none in our tests, it missed measured formation enthalpies by 0.05 eV per atom and volumes by 1.5% on average. Its competing phases and elements may have used any of our builds. Put on one zero, their energies agreed within 0.13 meV per atom in nine of ten, but about one magnetic run in fifty ended in another state."}, "notes": ["A learned potential took the relaxation's first steps, and DFT finished it. No distortion of lower symmetry was looked for, except any that an order of spins or orbitals brings, so the crystal may be unstable against one.", "The hull is built from a list of measured and predicted phases of these elements, in the same method. Most of those were relaxed by a learned potential and then loosely by DFT, which in a few left the potential's cell as it was.", "In our tests the cohesive energies of 22 transition metals missed by 0.4 eV per atom on average, and a compound carries its elements' errors in proportion.", "The states at the Fermi level are averaged over about 0.1 eV.", "A label such as Ag1 counts that element's sites, in the structure's order.", "The formation energy is relative to fcc Ag, fcc Cu and tetragonal In.", "Our list of phases has no other structure of this formula, so none was compared."], "structure": {"cell": {"a": 4.154, "c": 7.827}, "sites": [["Ag", "2a", 0, 0, 0], ["Ag", "2c", 0, 0.5, 0.25], ["Cu", "2b", 0, 0, 0.5], ["In", "2d", 0, 0.5, 0.75]], "relaxed_in": "r²SCAN", "before_relaxation": {"source": "a calculated one from the Alexandria database", "space_group": "Imm2", "cell": {"a": 3.952, "b": 4.213, "c": 8.46}, "sites": [["Ag", "2a", 0, 0, 0], ["Ag", "2b", 0, 0.5, 0.2438], ["Cu", "2a", 0, 0, 0.501], ["In", "2b", 0, 0.5, 0.7563]]}}, "values": {"formation_energy_eV_per_atom": 0.026, "energy_above_hull_meV_per_atom": 73, "cohesive_energy_eV_per_atom": 2.98, "band_gap_eV": 0.0, "states_at_fermi_level_per_eV_per_atom": 0.27, "unenhanced_sommerfeld_coefficient_mJ_per_K2_per_mol_of_atoms": 0.63, "density_g_per_cm3": 9.69, "volume_Å3_per_atom": 16.89, "magnetic_order": "none", "dimensions_of_bonding": 3, "is_polar": false, "nearest_neighbours_Å": {"Ag–Ag": 2.85, "Ag–Cu": 2.85, "Ag–In": 2.85}, "neighbours": {"Ag1": "4 Ag at 2.85 Å, 4 In at 2.85 Å and 4 Cu at 2.94 Å [cuboctahedron]", "Ag2": "4 Ag at 2.85 Å, 4 Cu at 2.85 Å and 4 In at 2.94 Å [cuboctahedron]", "Cu": "8 Ag (4 at 2.85 and 4 at 2.94 Å) and 4 In at 2.85 Å [cuboctahedron]", "In": "8 Ag (4 at 2.85 and 4 at 2.94 Å) and 4 Cu at 2.85 Å [cuboctahedron]"}, "lowest_mixture_of_other_formulas": [{"formula": "Ag3In", "space_group": "Pmmn", "share_of_atoms": 0.667, "formation_energy_eV_per_atom": -0.054, "structure_is_by_analogy": true}, {"formula": "Cu7In3", "space_group": "P-1", "share_of_atoms": 0.278, "formation_energy_eV_per_atom": -0.038, "structure_is_from": "the Materials Project"}, {"formula": "Cu", "share_of_atoms": 0.056}], "energy_above_that_mixture_meV_per_atom": 73}, "notes_on_the_results": {"notes": ["The crystal's relaxation began in space group Imm2 with 4 atoms in the primitive cell, and ended within 0.03 Å of the higher symmetry of space group I-4m2.", "No lower state came from starting with parallel spins."]}, "run_times": {"relaxation_and_ground_state": ["The learned potential PET-MAD, first guess at the structure, which DFT may not use (4 atoms): 12 s on 4 vCPUs (AMD EPYC).", "r²SCAN single point, 4 runs (4 atoms): from 4 s (432 k-points, light settings) to 7 s (432 k-points, spin-polarised, light settings) on 4 vCPUs (Intel Xeon), summing to 22 s.", "r²SCAN relaxation, 2 runs (4 atoms, 600 k-points): 14 s (4 steps) and 17 s (7 steps) on 4 vCPUs (Intel Xeon).", "r²SCAN relaxation (4 atoms, 3,456 k-points, 6 steps): 22 s on 16 vCPUs (Intel Xeon).", "r²SCAN single point with band energies (4 atoms, 800 k-points, bands at 301 k-points): 18 s on 4 vCPUs (Intel Xeon).", "Together these used 11 vCPU-minutes."]}}